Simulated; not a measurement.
{"formula": "Mg5CdS6", "space_group": "C2/m", "property": "point defect", "of": {"defect": "Al on Mg's site", "site": ["Mg", "2a", 0, 0, 0]}, "method": {"name": "HSE06 supercell at one k-point, with the atoms held where r²SCAN left them after a search in PBEsol, and corrected for its size", "program": "VASP 6.6.1, with our DFT code for the band gap and the permittivities, and pydefect 0.10.1 for the correction", "known_error": "Twenty donors' levels were 0.13 eV from measured ones on average, but the eight deeper than 0.1 eV were 0.3 off and the worst 1.2."}, "notes": ["Charges from +1 to −1 were calculated, in a supercell of 48 atoms whose images lie 9.8 Å apart. There, at one mean-value k-point, away from Γ, VASP relaxed twelve defect structures with PBEsol, and then, with r²SCAN, the best at each charge that the defect held. A relaxation stops, often at its first step in the second functional, once it is predicted to gain under 4 meV more in the first or 8 meV in the second, and that gain is counted. One that runs out of steps may have up to 50 meV left. The size correction (after Kumagai and Oba) uses a static permittivity of 16.6 to 16.9 by axis. Of three sites it is on the one that is lowest at a charge of +1, by 0.01 and 0.07 eV in PBEsol. Its other charges were started only there, and on another site its levels may differ.", "Only the nearest neighbours are listed, so longer bonds may be left out.", "The remaining notes are on the crystal's structure and ground state.", "The gap in r²SCAN is typically 20 to 30% too narrow, by our tests."], "caution": "Some of these results are doubtful; see the notes after them.", "values": {"host_band_gap_eV": 3.06, "stable_charges": [1, 0], "further_charges_may_be_stable": true, "transition_levels": [{"charges": "+1/0", "above_valence_band_eV": null, "below_conduction_band_eV": null}]}, "structure": {"cell": {"a": 6.436, "b": 11.143, "c": 6.434, "beta": 109.52}, "sites": [["Mg", "2a", 0, 0, 0], ["Mg", "4g", 0, 0.3349, 0], ["Mg", "4h", 0, 0.1674, 0.5], ["Cd", "2d", 0, 0.5, 0.5], ["S", "4i", 0.244, 0, 0.7561], ["S", "8j", 0.2448, 0.1704, 0.2466]], "relaxed_in": "r²SCAN", "starting_structure": "a calculated one from the Alexandria database"}, "ground_state": {"method": "r²SCAN", "program": "our DFT code", "energy_above_hull_meV_per_atom": 26, "magnetic_order": "none"}, "notes_on_the_results": {"notes": ["VASP then ran HSE06 on three of the defect's structures and on the perfect cell, with the atoms held. Those are the states that were stable in r²SCAN or might become so, and the hybrid hasn't tested any other charge. The valence-band top is the perfect cell's highest level, moved by r²SCAN's step from its k-point to the true top, and the gap of 3.1 eV is HSE06's by our DFT code.", "A carrier is widely spread in the hybrid. In so small a cell its exchange with itself and the size correction then make its level too deep, so that isn't settled.", "A charge of −1 isn't counted, since its last carriers may belong to the host, and stay near the defect only in so small a cell. But it may be a real state of the defect.", "As the Fermi level rises through the gap, the defect's charge seems to go from +1 to 0, then −1. (+1/0) isn't settled, and came out 2.97 eV above the valence-band top and 0.09 eV below the conduction-band bottom. (0/−1) isn't settled, and came out 3.02 eV above the valence-band top and 0.04 eV below the conduction-band bottom.", "Counting from the valence-band top, the study from r²SCAN's energies, in the same gap, has (+1/0) shallow, about 0.018 eV from the conduction-band bottom by a hydrogen-like model.", "At a charge of +1, it has 6 S at 2.43 to 2.51 Å, where Mg had 6 S at 2.56 to 2.63 Å. At a charge of 0, with one unpaired electron and 34% of the atoms' spin on one Al, it has 6 S at 2.45 to 2.57 Å, where Mg had 6 S at 2.56 to 2.63 Å. At a charge of −1, it has 6 S at 2.50 to 2.68 Å, where Mg had 6 S at 2.56 to 2.63 Å.", "At a charge of 0 a carrier has a wide orbital, which in so small a cell gains up to 0.15 eV too much by exchange with itself, so it may be bound that much less.", "HSE06 often makes so wide a gap too narrow, by a few tenths of an eV or, in the widest, by over 2 eV, so levels may lie further from one edge or both than is given, and one just inside the true gap may be missed."]}, "run_times": {"this_property": ["Our DFT code, r²SCAN single point (12 atoms, 36 k-points): 10 s on 4 vCPUs (AMD EPYC).", "Our DFT code, HSE06 single point with band energies (12 atoms, 36 k-points, bands at 3 k-points): 44 s on 16 vCPUs (AMD EPYC).", "Our DFT code, r²SCAN single point with band energies (12 atoms, 100 k-points, bands at 4 k-points): 17 s on 4 vCPUs (AMD EPYC).", "Our DFT code, r²SCAN DFPT Γ-point phonons, permittivity and Born charges with their ground state (12 atoms, 80 k-points, further k-points of its own for the field's response): 46 s on 16 vCPUs (AMD EPYC).", "pydefect, finite-size charge corrections, 14 runs: 2 to 3 s each on 4 vCPUs (AMD EPYC), summing to 34 s.", "Its runs, timed or not, include those on the perfect crystal, and the semilocal search for the defect's structures."]}}